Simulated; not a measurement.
{"formula": "CaNiPt3B", "space_group": "Cmmm", "property": "Bader charges", "method": {"name": "r²SCAN, with Bader's analysis of the density", "program": "our DFT code", "known_error": "In our tests on over 100 crystals, our DFT code's and VASP's mean charges of an element differed by 0.01 e in the median, and by about 0.3 e at most, in perchlorates, where our DFT code's match a calculation with all the electrons."}, "notes": ["A Bader charge is not an oxidation state: in a salt it's usually smaller, and in an alloy it also counts how the atoms share the space.", "Our own script averages the atoms' charges, and gives any maximum of the density on a bond between two like atoms of a non-metal or metalloid to those atoms.", "Electrons between the atoms, as in an electride, count as an atom's unless the density has a maximum there.", "The values leave out spin–orbit coupling.", "The remaining notes are on the crystal's structure and ground state.", "r²SCAN can give a metal moments that are too large, or that the real one lacks, and can choose the wrong order."], "values": {"mean_charges_e": {"Ca": 1.47, "Ni": 0.15, "Pt": -0.65, "B": 0.33}, "mean_basin_volumes_Å3": {"Ca": 13.0, "Ni": 13.1, "Pt": 19.9, "B": 6.4}}, "structure": {"cell": {"a": 5.465, "b": 9.437, "c": 7.155}, "sites": [["Ca", "2a", 0, 0, 0], ["Ca", "2d", 0, 0, 0.5], ["Ni", "4i", 0, 0.3454, 0], ["Pt", "4l", 0, 0.5, 0.2961], ["Pt", "8m", 0.25, 0.25, 0.2851], ["B", "4j", 0, 0.3291, 0.5]], "relaxed_in": "r²SCAN", "starting_structure": "a calculated one from the Open Quantum Materials Database"}, "ground_state": {"method": "r²SCAN", "program": "our DFT code", "energy_above_hull_meV_per_atom": 64, "magnetic_order": "antiferromagnetic"}, "notes_on_the_results": {"notes": ["The remaining notes are on the crystal's structure and ground state.", "The crystal's relaxation began in space group P6/mmm with 12 atoms in the primitive cell, and didn't keep that symmetry."]}, "run_times": {"this_property": ["Our DFT code, r²SCAN single point with Bader charges (24 atoms, 350 k-points, spin-polarised): 1.7 min on 16 vCPUs (AMD EPYC)."]}}